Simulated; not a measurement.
{"formula": "SrPt2ZnAl", "space_group": "I-4m2", "property": "pair of antisites", "of": {"defect": "Al and Zn on each other's sites", "charge": 0}, "method": {"name": "r²SCAN supercell, relaxed in a fixed cell", "program": "dft", "known_error": "It wasn't checked against measurement; in our tests larger cells changed it by up to 0.52 eV, and may change it by more where the two atoms aren't neighbours or leave their sites."}, "notes": ["Two nearby atoms of unlike elements, from among Al, Pt, Sr and Zn, were exchanged in a supercell of 50 atoms that repeats every 9.4 Å, and all atoms were relaxed in the fixed cell.", "The values leave out spin–orbit coupling."], "values": {"energy_to_exchange_two_nearby_atoms_eV": -0.15}, "structure": {"cell": {"a": 4.193, "c": 11.228}, "sites": [["Sr", "2a", 0, 0, 0], ["Pt", "4e", 0, 0, 0.3781], ["Zn", "2c", 0, 0.5, 0.25], ["Al", "2d", 0, 0.5, 0.75]], "relaxed_in": "r²SCAN", "starting_structure": "a calculated one from the Alexandria database"}, "ground_state": {"method": "r²SCAN", "program": "dft", "energy_above_hull_meV_per_atom": 22, "magnetic_order": "none"}, "notes_on_the_results": {"notes": ["The cheapest pair that stays exchanged is Al–Zn (2.97 Å), whose exchange takes −0.15 eV. Since that is below zero, the crystal is lower with some atoms exchanged than in this order.", "The mean distance to the atoms that were nearest to each site goes from 2.54 to 2.61 Å with Zn on Al's site (4 Pt) and from 2.54 to 2.48 Å with Al on Zn's site (4 Pt).", "A learned potential (PET-OMat) gave DFT its first guesses, and found no other low minimum by pushing the atoms around this pair, leaving aside any in which it goes back. Also relaxed: Sr–Zn (5.46 Å) from its first guess, 3.46 eV higher; Sr–Zn (5.46 Å) from a pushed guess, 3.48 eV higher. Sr–Zn (3.50 Å) and Pt–Sr (3.27 Å) don't count, since on relaxing one of the two atoms goes back to its own site. Further pairs were relaxed only with that potential, which puts Pt–Zn (2.54 Å), Al–Pt (2.54 Å), Al–Sr (3.50 Å) and Pt–Sr (4.25 Å) higher, though it can misrank them."]}, "run_times": {"this_property": ["The learned potential PET-OMat, relaxations of a supercell with an antisite pair, 2 runs (50 atoms): 47 s (2 defect positions) and 53 s (6 defect positions) on 16 vCPUs (AMD EPYC).", "r²SCAN relaxation in a fixed cell, 7 runs (50 atoms, 18 k-points): from 30 s (4 steps) to 4.7 min (15 steps) on 16 vCPUs, summing to 11 min.", "r²SCAN single point, 14 runs: from 24 s (5 atoms, 1,750 k-points) to 8.6 min (50 atoms, 175 k-points) on 16 vCPUs, summing to 32 min.", "r²SCAN single point (5 atoms, 180 k-points): 27 s on 4 vCPUs (Intel Xeon).", "Together these used 12 vCPU-hours.", "Its runs, timed or not, include those on the perfect crystal."]}}